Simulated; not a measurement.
{"material": "amorphous Si₉₄Zr₆ oxynitride with 28% N", "nominal_atomic_percent": {"N": 17.83, "O": 45.86, "Si": 34.13, "Zr": 2.18}, "how_its_cells_were_made": "The learned potential PET-MAD-S 1.6 cooled 6 melts of about 101 atoms (starting temperature 3700 to 4300 K) at 82 to 95 K/ps, with its pressure corrected to DFT's, to 45% of their starting temperature, and then to 300 K in a few ps. VASP, in r²SCAN+rVV10 without spin, then relaxed each glass's atoms and volume at 0 K. Springs kept the hot anions from pairing. So fast a quench leaves more disorder than a real glass has, and the composition may really crystallise or unmix.", "cell": "Number 6 of 6. One cell's values scatter about the glass's.", "atoms_in_the_cell": {"N": 18, "O": 47, "Si": 35, "Zr": 2}, "structure": {"method": "A learned potential's quench, last relaxed in r²SCAN+rVV10 by our DFT code.", "cubic_cell_side_angstrom": 10.912, "positions_angstrom": {"N": [[9.95, 9.88, 10.66], [1.26, 6.2, 0.3], [1.31, 2.37, 8.3], [5.15, 2.22, 4.37], [3.86, 7.49, 3.33], [0.29, 2.5, 0.14], [7.77, 7.96, 7.34], [1.85, 7.63, 8.52], [0.77, 10.88, 1.63], [10.12, 7.26, 5.95], [0.3, 2.65, 2.6], [10.66, 4.99, 1.97], [7.98, 9.44, 1.92], [2.03, 7.65, 5.59], [0.94, 7.18, 3.39], [1.31, 10.38, 9.1], [10.29, 4.13, 9.0], [5.53, 8.87, 7.01]], "O": [[3.28, 5.4, 9.64], [8.28, 6.03, 4.24], [1.7, 8.77, 0.16], [3.79, 9.68, 5.09], [10.89, 9.47, 4.79], [0.48, 0.67, 6.4], [6.0, 4.81, 4.71], [5.41, 10.84, 0.34], [1.64, 5.4, 7.06], [9.18, 1.0, 1.28], [3.61, 1.6, 10.37], [6.43, 9.14, 9.66], [6.17, 7.3, 5.06], [5.34, 4.34, 8.56], [3.71, 0.12, 7.32], [4.04, 3.92, 3.12], [10.54, 8.03, 1.43], [5.67, 6.85, 9.03], [9.94, 7.02, 8.73], [10.02, 1.14, 9.06], [1.39, 3.08, 5.68], [9.93, 9.51, 7.88], [5.05, 8.25, 0.91], [10.41, 4.74, 4.65], [7.39, 0.69, 3.4], [5.69, 2.29, 7.1], [2.38, 5.27, 4.46], [5.61, 9.64, 3.21], [3.14, 1.48, 2.39], [7.67, 9.33, 4.79], [3.04, 9.83, 2.59], [3.78, 9.37, 9.71], [6.22, 6.43, 2.56], [2.36, 3.98, 0.95], [5.37, 2.29, 1.43], [5.89, 0.1, 5.8], [8.74, 3.12, 3.39], [1.57, 0.5, 4.15], [9.94, 2.8, 6.76], [4.05, 5.91, 1.13], [3.8, 3.98, 5.97], [7.68, 2.04, 5.51], [3.93, 6.37, 7.26], [7.79, 3.33, 8.33], [6.08, 2.08, 9.77], [9.82, 0.89, 4.31], [8.78, 5.12, 6.75]], "Si": [[0.21, 0.14, 4.9], [4.45, 2.36, 2.77], [0.35, 9.36, 0.8], [10.76, 1.44, 1.43], [2.41, 6.96, 7.1], [6.35, 8.18, 8.34], [7.2, 9.97, 3.31], [0.78, 3.71, 1.29], [10.5, 10.48, 9.09], [6.24, 3.0, 8.44], [2.46, 6.85, 4.11], [8.43, 1.69, 4.12], [4.56, 5.73, 8.62], [4.83, 7.03, 1.96], [10.89, 2.55, 9.4], [2.78, 5.41, 0.3], [0.37, 6.62, 1.81], [6.11, 1.66, 5.66], [10.19, 3.89, 3.26], [9.47, 7.97, 7.48], [5.11, 1.5, 0.03], [2.24, 4.42, 5.83], [4.65, 10.15, 6.38], [9.4, 5.78, 5.4], [8.81, 10.36, 0.92], [6.87, 8.46, 5.93], [5.15, 9.37, 10.66], [2.14, 0.25, 2.67], [0.43, 7.94, 4.93], [2.18, 8.96, 9.53], [0.54, 2.25, 6.78], [9.17, 3.88, 7.72], [6.67, 6.13, 4.09], [4.12, 9.19, 3.6], [4.71, 3.86, 4.62]], "Zr": [[0.55, 5.96, 9.21], [2.69, 0.93, 8.76]]}}, "density": {"method": "The volume that VASP's r²SCAN+rVV10 gave after the learned potential's quench.", "known_error": "It was 4% from the measured density (root mean square) in 45 oxide glasses and dense films.", "g_per_cm3": 2.77}, "thermal_conductivity": {"method": "Calculated by the harmonic theory of Allen and Feldman, in r²SCAN+rVV10 without spin, by our plane-wave PAW DFT code. That relaxed the cell's atoms again at its volume, to 0.003 eV/Å, and found its force constants by perturbation theory, at 500 eV and Γ. They were interpolated to 4×4×4 wavevectors, with the long-ranged forces of the Born charges. A mode's diffusivity sums its couplings to the others by the heat flux, and we gave that sum's delta function a Gaussian's standard deviation of 1.6 meV, which is four spacings of the lower half of the modes. The modes have Bose–Einstein statistics, and the structure is frozen at every temperature. Anharmonicity, the long free paths of sound waves, any electrons' heat and a film's interfaces are left out.", "known_error": "It usually reads low, and it failed its check on films. For about 55 bulk oxide glasses at room temperature, it gave a median 0.8 of the measured value, and 0.65 to 1.1 for eight in ten. About a quarter of those were measured as diffusivities, which we multiplied by our own heat capacities. For 19 oxide and nitride films the median was 0.8 too, but that range was 0.5 to 1.6, and it predicted the changes between one laboratory's films no better than assuming none. In–Zn and In–Ga–Zn oxides read 0.45 to 0.75, and no oxide of Hf or Zr could be checked. Other temperatures are nearly unchecked, and the cold values can be much lower still, as Si₃N₄'s was at 100 K.", "at_300_k_w_per_m_k": 1.09, "along_x_y_and_z_at_300_k_w_per_m_k": [0.979, 1.18, 1.1], "by_temperature_w_per_m_k": {"100 K": 0.484, "150 K": 0.712, "200 K": 0.875, "250 K": 0.996, "300 K": 1.09, "400 K": 1.21, "500 K": 1.29, "600 K": 1.34}}, "dielectric_response": {"method": "Perturbation theory in r²SCAN+rVV10 by our DFT code, on a shifted 2×2×2 mesh, with the ions' part from the harmonic modes at Γ. One soft mode can dominate that part in a cell.", "known_error": "These weren't themselves checked against measurements. In 356 oxide cells both constants were a median 2% above those of a method in VASP, whose static constant erred by about 25% against measured oxides. That one was 1.6 to 1.8 times too high for five of nine films with much La or Zr, and only 0.4 to 0.6 of the four highest measured constants, those of Nb₂O₅, SrTa₂O₆, LaLuO₃ and a bismuth borate.", "electronic_dielectric_constant": 2.86, "static_dielectric_constant": 5.63, "mean_born_charges_e": {"N": -2.15, "O": -1.79, "Si": 3.28, "Zr": 4.06}}, "run_times": ["r²SCAN+rVV10 relaxation, perturbation theory with a field and Allen–Feldman sums in our DFT code (102 atoms): 410 s on 16 vCPUs (AMD EPYC)."]}